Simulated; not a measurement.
{"material": "amorphous TiO₂ on monolayer WSe₂", "family": "amorphous insulators on monolayer channels", "design": {"channel": "WSe2", "host": "Ti", "guest": null, "share": 0.5, "nitrogen": 0}, "what": "one periodic stack of amorphous TiO₂ and monolayer WSe₂, with two interfaces", "formula": "Ti41W12H8O86Se24", "method": "A stack is periodic, with one perfect trigonal prismatic sheet of 12 formula units between the two faces of a film of the insulator. The film was melted and quenched alone by the learned potential PET-MAD, with every mass set to 25 u, and four hydrogens on each face, which extra anions balance (two H₂O in an oxide). Restraints kept it within 21 Å, the anions apart, and each hydrogen on an anion near its face. That potential, with D3's dispersion, laid the sheet on the film and set the stack's height. Then r²SCAN+rVV10 relaxed its atoms for up to about eight steps at Γ, and r²SCAN at one other k-point lined up the sheet and the film's middle by the potentials at their atoms. The insulator's edges are medians over 6 cells of the glass alone, which PET-MAD quenched and r²SCAN relaxed. They are from PBE0 with 1/ε∞ of exact exchange, in one snapshot of PET-MAD's zero-point and 300 K vibrations. The sheet is cut from the 2H crystal, as r²SCAN+rVV10 relaxes that. Its edges are the free sheet's in HSE06, each moved as spin–orbit coupling moves r²SCAN's. The code is our DFT code, but for the crystal, the spin–orbit shifts and the glass's ε∞, which are VASP's.", "check_against_measurements": {"summary": "This method failed its check, against 20 barriers for holes by photoemission on MoS₂ and WS₂ of one or more layers. A change of insulator was 1.31 eV off (root mean square), where 0.5 was allowed and predicting no change gives 1.28. The values were 1.0 eV off, and the worst, one each of TiO₂ and ZnO, 2.5 eV. Three changes of channel on silica were 0.95 eV off, against 0.57. Six conduction edges by internal photoemission were from 0.4 eV too low to 1.4 eV too high. These figures are from before hydrogen was tethered to the anions in the melt. The channel's gap, which the barrier for electrons subtracts, is unchecked, as are the density, the permittivity and the bonds.", "properties": {}}, "caveats": ["The barriers rest on the dipoles of the film's faces, which the potential and the assumed amount of hydrogen set, and the standard errors leave that out. The potential feels no long-range field, and nothing keeps a film unpolarised. So a stack's barriers are for the film's middle, between faces whose own can differ by 2 eV. An insulator that is grown on a sheet may meet it quite differently, and its screening of the sheet's gap isn't included.", "A stack has a gap if r²SCAN gives it over 0.3 eV at its one k-point. The others are averaged in, and the mean is unsound if they are the majority.", "By our own rule, a cell is partly crystallised if its cations' strongest Bragg peak is over half a perfect crystal's. Glassy ones have 0.15 to 0.4 of it, and some lie between.", "The hybrid's gaps of these glasses can miss those of real films by about 2 eV either way. Silica's is 9.9 eV against a measured 8.9 (Afanas'ev and Stesmans, 2000).", "The quick quench leaves defects in some films, such as molecules of water, or silicon with under four anions."], "this_stack": {"electron_barrier_ev": -0.22, "hole_barrier_ev": 3.119, "r2scan_gap_at_one_k_point_ev": 1.202}, "mean_of_all_stacks": {"electron_barrier_ev": -0.404, "hole_barrier_ev": 3.302, "percent_with_a_gap": 100.0}, "partly_crystallised": false, "strongest_bragg_peak_of_the_cations": 0.287, "closest_pair_across_without_hydrogen": {"atoms": "Se–O", "angstrom": 2.98}, "hydrogens_on_no_anion": 0, "oxygens_with_two_or_more_hydrogens": 1, "quench_ps": 13.8, "structure_from_learned_potential": {"lattice_angstrom": [[11.424, 0.0, 0.0], [-5.712, 9.894, 0.0], [0.0, 0.0, 23.979]], "sites_fractional": [["W", 0.1712, 0.6811, 0.0647], ["Se", 0.8368, 0.3464, 0.9963], ["Se", 0.837, 0.3464, 0.1344], ["W", 0.3374, 0.0125, 0.064], ["Se", 0.0036, 0.6792, 0.9951], ["Se", 0.0037, 0.68, 0.1329], ["W", 0.1701, 0.1785, 0.0638], ["Se", 0.8373, 0.8467, 0.9945], ["Se", 0.8375, 0.8461, 0.1335], ["W", 0.3378, 0.5131, 0.0643], ["Se", 0.0029, 0.1796, 0.9952], ["Se", 0.0046, 0.1794, 0.1338], ["W", 0.5044, 0.8472, 0.064], ["Se", 0.1697, 0.5144, 0.9964], ["Se", 0.1716, 0.5133, 0.1336], ["W", 0.5043, 0.3457, 0.0639], ["Se", 0.1707, 0.0124, 0.9944], ["Se", 0.1706, 0.0127, 0.1333], ["W", 0.671, 0.6798, 0.064], ["Se", 0.3373, 0.346, 0.9949], ["Se", 0.3368, 0.3452, 0.1328], ["W", 0.8368, 0.0127, 0.0643], ["Se", 0.504, 0.6798, 0.9946], ["Se", 0.5045, 0.6803, 0.133], ["W", 0.6704, 0.1791, 0.0646], ["Se", 0.3375, 0.8462, 0.9947], ["Se", 0.3379, 0.8468, 0.1338], ["W", 0.8362, 0.5126, 0.0647], ["Se", 0.5047, 0.179, 0.9946], ["Se", 0.5032, 0.1792, 0.1337], ["W", 0.0038, 0.8466, 0.0639], ["Se", 0.671, 0.513, 0.9947], ["Se", 0.6694, 0.5128, 0.1337], ["W", 0.003, 0.3459, 0.065], ["Se", 0.6713, 0.0135, 0.9945], ["Se", 0.6705, 0.0127, 0.134], ["Ti", 0.5114, 0.697, 0.3757], ["O", 0.5322, 0.1444, 0.4768], ["O", 0.7665, 0.8998, 0.8368], ["Ti", 0.0987, 0.0839, 0.6996], ["O", 0.6597, 0.486, 0.3453], ["O", 0.8779, 0.4608, 0.3297], ["O", 0.5615, 0.9908, 0.7458], ["O", 0.1259, 0.5272, 0.266], ["Ti", 0.4252, 0.2888, 0.7755], ["Ti", 0.767, 0.9676, 0.5313], ["O", 0.2934, 0.8065, 0.735], ["Ti", 0.0046, 0.4639, 0.6361], ["O", 0.3659, 0.6048, 0.7195], ["O", 0.5432, 0.2649, 0.7259], ["O", 0.163, 0.8414, 0.5178], ["Ti", 0.1974, 0.9862, 0.788], ["O", 0.8599, 0.3036, 0.8741], ["Ti", 0.879, 0.4905, 0.4964], ["O", 0.1908, 0.9651, 0.7128], ["O", 0.1217, 0.0831, 0.6226], ["O", 0.2376, 0.6939, 0.4781], ["Ti", 0.442, 0.6984, 0.5066], ["Ti", 0.07, 0.2234, 0.5939], ["Ti", 0.5395, 0.6015, 0.7142], ["O", 0.0071, 0.2781, 0.7937], ["O", 0.7275, 0.6589, 0.4395], ["O", 0.5502, 0.3912, 0.577], ["Ti", 0.9033, 0.2274, 0.728], ["O", 0.5296, 0.2303, 0.3653], ["Ti", 0.1711, 0.9587, 0.5722], ["Ti", 0.5045, 0.2347, 0.5392], ["Ti", 0.1406, 0.1968, 0.3776], ["Ti", 0.8573, 0.1771, 0.4254], ["O", 0.8577, 0.7381, 0.7968], ["O", 0.3372, 0.6703, 0.5719], ["O", 0.599, 0.3052, 0.8345], ["O", 0.6572, 0.7794, 0.7277], ["O", 0.6387, 0.529, 0.6763], ["Ti", 0.9036, 0.8498, 0.6192], ["O", 0.2948, 0.8942, 0.6101], ["O", 0.4743, 0.7735, 0.8202], ["Ti", 0.1711, 0.8001, 0.6824], ["O", 0.2902, 0.5236, 0.4782], ["O", 0.1213, 0.8229, 0.8185], ["O", 0.1618, 0.3726, 0.8861], ["O", 0.9864, 0.9032, 0.5474], ["O", 0.1939, 0.297, 0.4387], ["O", 0.7359, 0.4197, 0.4364], ["O", 0.9507, 0.1217, 0.5439], ["O", 0.7931, 0.9383, 0.6173], ["O", 0.2268, 0.3042, 0.552], ["O", 0.5437, 0.1551, 0.6045], ["Ti", 0.6089, 0.4967, 0.4211], ["Ti", 0.9667, 0.6663, 0.7906], ["Ti", 0.5871, 0.5609, 0.5873], ["Ti", 0.3048, 0.5845, 0.6422], ["O", 0.7602, 0.1432, 0.6698], ["O", 0.3212, 0.2704, 0.8522], ["O", 0.7625, 0.695, 0.5976], ["O", 0.9331, 0.9112, 0.6964], ["O", 0.8564, 0.6232, 0.515], ["O", 0.055, 0.8177, 0.6267], ["Ti", 0.3291, 0.6958, 0.7752], ["O", 0.2688, 0.2123, 0.7395], ["O", 0.0327, 0.5541, 0.5552], ["O", 0.3567, 0.9556, 0.4208], ["O", 0.4913, 0.4712, 0.7685], ["O", 0.0212, 0.6767, 0.7193], ["Ti", 0.3255, 0.3836, 0.4913], ["Ti", 0.701, 0.9613, 0.6772], ["Ti", 0.1609, 0.7881, 0.4299], ["O", 0.4411, 0.895, 0.5244], ["O", 0.7074, 0.0424, 0.4646], ["O", 0.4712, 0.5801, 0.6364], ["Ti", 0.7261, 0.349, 0.3677], ["Ti", 0.7729, 0.3754, 0.8212], ["Ti", 0.0506, 0.5944, 0.3143], ["O", 0.3814, 0.0908, 0.8021], ["O", 0.343, 0.4837, 0.2383], ["O", 0.9398, 0.3035, 0.5962], ["O", 0.1895, 0.3094, 0.3194], ["O", 0.9892, 0.405, 0.7063], ["O", 0.1615, 0.7434, 0.3601], ["Ti", 0.1256, 0.5004, 0.4434], ["O", 0.9555, 0.1183, 0.3882], ["O", 0.3919, 0.6536, 0.3222], ["Ti", 0.5122, 0.9756, 0.4596], ["O", 0.7552, 0.251, 0.7684], ["O", 0.4719, 0.5299, 0.4023], ["O", 0.6772, 0.8021, 0.3466], ["O", 0.1704, 0.6442, 0.6434], ["O", 0.0116, 0.6959, 0.2675], ["O", 0.828, 0.9062, 0.4743], ["O", 0.526, 0.8804, 0.6479], ["Ti", 0.8925, 0.7902, 0.4788], ["O", 0.1703, 0.4241, 0.6302], ["O", 0.6785, 0.0607, 0.5676], ["O", 0.0492, 0.0191, 0.7867], ["O", 0.0156, 0.5871, 0.4422], ["O", 0.761, 0.2088, 0.3758], ["O", 0.4911, 0.5523, 0.5224], ["Ti", 0.2454, 0.4869, 0.2991], ["Ti", 0.4056, 0.1489, 0.4164], ["O", 0.8075, 0.4066, 0.6435], ["O", 0.7887, 0.4967, 0.7617], ["Ti", 0.636, 0.9294, 0.807], ["O", 0.023, 0.1897, 0.6834], ["O", 0.3261, 0.1156, 0.5463], ["Ti", 0.1954, 0.7134, 0.554], ["O", 0.2459, 0.1167, 0.3877], ["O", 0.4557, 0.3211, 0.4664], ["Ti", 0.7499, 0.2349, 0.5948], ["O", 0.6187, 0.0578, 0.845], ["O", 0.9503, 0.5286, 0.8395], ["O", 0.8004, 0.0259, 0.7484], ["O", 0.9615, 0.3419, 0.4619], ["O", 0.6084, 0.8015, 0.5376], ["O", 0.0254, 0.8341, 0.4298], ["O", 0.4892, 0.7936, 0.4348], ["O", 0.7416, 0.3301, 0.5366], ["Ti", 0.5607, 0.1217, 0.7849], ["Ti", 0.6974, 0.4166, 0.6985], ["Ti", 0.8617, 0.8916, 0.7763], ["O", 0.1868, 0.568, 0.8124], ["Ti", 0.4882, 0.971, 0.5973], ["O", 0.1466, 0.4998, 0.3718], ["Ti", 0.0503, 0.4098, 0.8411], ["H", 0.756, 0.8527, 0.3698], ["H", 0.4205, 0.5681, 0.2276], ["H", 0.734, 0.5705, 0.3321], ["H", 0.9771, 0.6667, 0.2303], ["H", 0.2286, 0.4505, 0.9064], ["H", 0.2589, 0.3057, 0.8594], ["H", 0.8121, 0.2056, 0.8729], ["H", 0.3723, 0.2834, 0.886]]}, "structure_after_r2scan": {"lattice_angstrom": [[11.424, 0.0, 0.0], [-5.712, 9.894, 0.0], [0.0, 0.0, 23.979]], "sites_fractional": [["W", 0.1859, 0.7173, 0.0621], ["Se", 0.8514, 0.3848, 0.9937], ["Se", 0.8518, 0.3829, 0.1325], ["W", 0.3516, 0.0495, 0.0616], ["Se", 0.0178, 0.7162, 0.9926], ["Se", 0.0195, 0.7177, 0.1315], ["W", 0.1843, 0.2154, 0.0613], ["Se", 0.8513, 0.883, 0.9922], ["Se", 0.8515, 0.8825, 0.1319], ["W", 0.3518, 0.5492, 0.0616], ["Se", 0.0161, 0.215, 0.9927], ["Se", 0.0188, 0.2162, 0.1318], ["W", 0.5183, 0.8832, 0.0618], ["Se", 0.184, 0.5506, 0.9929], ["Se", 0.1862, 0.55, 0.1316], ["W", 0.5193, 0.3827, 0.0617], ["Se", 0.1845, 0.0489, 0.9917], ["Se", 0.1852, 0.0501, 0.1314], ["W", 0.6852, 0.7161, 0.0619], ["Se", 0.3527, 0.3822, 0.9922], ["Se", 0.3515, 0.3813, 0.1306], ["W", 0.8511, 0.0489, 0.0624], ["Se", 0.5189, 0.7166, 0.9921], ["Se", 0.5179, 0.7158, 0.1312], ["W", 0.6851, 0.2163, 0.0623], ["Se", 0.352, 0.8831, 0.9919], ["Se", 0.3522, 0.8837, 0.1316], ["W", 0.8513, 0.5501, 0.0629], ["Se", 0.519, 0.2159, 0.992], ["Se", 0.5179, 0.216, 0.1316], ["W", 0.0181, 0.8835, 0.0619], ["Se", 0.6863, 0.5501, 0.9922], ["Se", 0.6838, 0.5492, 0.1321], ["W", 0.0181, 0.3829, 0.0624], ["Se", 0.6855, 0.0499, 0.9923], ["Se", 0.6845, 0.0492, 0.1319], ["Ti", 0.5095, 0.6874, 0.3758], ["O", 0.526, 0.1339, 0.4773], ["O", 0.7654, 0.8905, 0.8365], ["Ti", 0.0977, 0.0745, 0.7005], ["O", 0.6534, 0.4702, 0.3448], ["O", 0.8728, 0.4342, 0.3359], ["O", 0.5625, 0.9808, 0.7472], ["O", 0.1214, 0.5242, 0.2679], ["Ti", 0.4218, 0.2795, 0.775], ["Ti", 0.7636, 0.9561, 0.5326], ["O", 0.2929, 0.8005, 0.735], ["Ti", 0.9995, 0.4538, 0.6366], ["O", 0.3641, 0.5971, 0.7191], ["O", 0.5422, 0.2581, 0.7257], ["O", 0.1563, 0.8287, 0.5184], ["Ti", 0.1936, 0.9717, 0.7889], ["O", 0.8623, 0.294, 0.8756], ["Ti", 0.8707, 0.4746, 0.4958], ["O", 0.1896, 0.956, 0.7131], ["O", 0.1194, 0.0734, 0.6228], ["O", 0.2317, 0.6827, 0.4782], ["Ti", 0.441, 0.6904, 0.5075], ["Ti", 0.0674, 0.2128, 0.5956], ["Ti", 0.5381, 0.5932, 0.7141], ["O", 0.0077, 0.271, 0.7947], ["O", 0.7211, 0.6486, 0.4371], ["O", 0.5484, 0.383, 0.5775], ["Ti", 0.9022, 0.2171, 0.7295], ["O", 0.5143, 0.2172, 0.3672], ["Ti", 0.1677, 0.9483, 0.5728], ["Ti", 0.5038, 0.2258, 0.5407], ["Ti", 0.1331, 0.1945, 0.3788], ["Ti", 0.8457, 0.1648, 0.4261], ["O", 0.8562, 0.7268, 0.7967], ["O", 0.3346, 0.663, 0.5724], ["O", 0.5969, 0.2911, 0.8347], ["O", 0.656, 0.7716, 0.7286], ["O", 0.6419, 0.5276, 0.6759], ["Ti", 0.9007, 0.8405, 0.6197], ["O", 0.2896, 0.882, 0.6098], ["O", 0.4705, 0.7609, 0.8203], ["Ti", 0.1681, 0.7897, 0.6829], ["O", 0.289, 0.5173, 0.4803], ["O", 0.1209, 0.8092, 0.8195], ["O", 0.1737, 0.377, 0.8841], ["O", 0.9827, 0.8929, 0.548], ["O", 0.1792, 0.2992, 0.4394], ["O", 0.7261, 0.4054, 0.437], ["O", 0.946, 0.1089, 0.5465], ["O", 0.7888, 0.9271, 0.6198], ["O", 0.2223, 0.2919, 0.5513], ["O", 0.5397, 0.1439, 0.6059], ["Ti", 0.6026, 0.4855, 0.4202], ["Ti", 0.9652, 0.6543, 0.7914], ["Ti", 0.5846, 0.5539, 0.5863], ["Ti", 0.3021, 0.5752, 0.6423], ["O", 0.7583, 0.1349, 0.6713], ["O", 0.3276, 0.2687, 0.8523], ["O", 0.7603, 0.6876, 0.5955], ["O", 0.9323, 0.9019, 0.697], ["O", 0.8469, 0.6079, 0.514], ["O", 0.0523, 0.8087, 0.6275], ["Ti", 0.3258, 0.6867, 0.7748], ["O", 0.2674, 0.2062, 0.738], ["O", 0.0263, 0.5419, 0.5552], ["O", 0.3486, 0.9439, 0.4223], ["O", 0.4911, 0.4636, 0.7677], ["O", 0.0182, 0.6649, 0.7194], ["Ti", 0.3199, 0.3733, 0.4908], ["Ti", 0.6966, 0.9518, 0.6789], ["Ti", 0.1516, 0.7718, 0.4301], ["O", 0.4397, 0.8848, 0.5237], ["O", 0.7039, 0.0318, 0.4689], ["O", 0.4682, 0.57, 0.6364], ["Ti", 0.7137, 0.3306, 0.3687], ["Ti", 0.7718, 0.3624, 0.8228], ["Ti", 0.0366, 0.5794, 0.3155], ["O", 0.3781, 0.0828, 0.801], ["O", 0.3515, 0.4991, 0.2416], ["O", 0.9359, 0.2933, 0.5969], ["O", 0.1891, 0.3077, 0.3207], ["O", 0.9854, 0.3943, 0.7066], ["O", 0.1511, 0.7313, 0.3597], ["Ti", 0.1214, 0.4849, 0.4449], ["O", 0.9478, 0.1132, 0.387], ["O", 0.382, 0.6524, 0.3275], ["Ti", 0.5074, 0.9665, 0.4586], ["O", 0.7538, 0.237, 0.7708], ["O", 0.4642, 0.5178, 0.4013], ["O", 0.6681, 0.7819, 0.3386], ["O", 0.1658, 0.6332, 0.6435], ["O", 0.9667, 0.6593, 0.2721], ["O", 0.824, 0.8953, 0.4753], ["O", 0.5208, 0.8702, 0.6488], ["Ti", 0.8849, 0.776, 0.4795], ["O", 0.1685, 0.4143, 0.6299], ["O", 0.6749, 0.0492, 0.5704], ["O", 0.0494, 0.0087, 0.7864], ["O", 0.01, 0.5739, 0.4431], ["O", 0.7332, 0.1804, 0.3793], ["O", 0.4882, 0.5418, 0.5213], ["Ti", 0.2435, 0.4856, 0.3005], ["Ti", 0.3941, 0.1373, 0.419], ["O", 0.8037, 0.3971, 0.6443], ["O", 0.7859, 0.4831, 0.7628], ["Ti", 0.6309, 0.917, 0.808], ["O", 0.0215, 0.18, 0.6834], ["O", 0.3239, 0.104, 0.5472], ["Ti", 0.1889, 0.7011, 0.5539], ["O", 0.2335, 0.1114, 0.3934], ["O", 0.4492, 0.3114, 0.4672], ["Ti", 0.7455, 0.2231, 0.5969], ["O", 0.6089, 0.0425, 0.8468], ["O", 0.9474, 0.5176, 0.8407], ["O", 0.8008, 0.0174, 0.7489], ["O", 0.9466, 0.3303, 0.462], ["O", 0.6061, 0.788, 0.5408], ["O", 0.0176, 0.8204, 0.4308], ["O", 0.4919, 0.7845, 0.4363], ["O", 0.7343, 0.3159, 0.5378], ["Ti", 0.5579, 0.1111, 0.7878], ["Ti", 0.6943, 0.4104, 0.6991], ["Ti", 0.8591, 0.8803, 0.7767], ["O", 0.1777, 0.561, 0.8084], ["Ti", 0.4844, 0.9594, 0.5971], ["O", 0.1414, 0.4909, 0.3738], ["Ti", 0.0511, 0.403, 0.8422], ["H", 0.7554, 0.8239, 0.3567], ["H", 0.4277, 0.5868, 0.2331], ["H", 0.724, 0.552, 0.3277], ["H", 0.9915, 0.6955, 0.2348], ["H", 0.2372, 0.4536, 0.9062], ["H", 0.2686, 0.3078, 0.8608], ["H", 0.8194, 0.1962, 0.8764], ["H", 0.3809, 0.2791, 0.8852]]}, "definitions": "The barrier for holes is the channel's valence edge less the insulator's, and that for electrons is the insulator's conduction edge less the channel's. By our own rule, the glass's valence edge passes over one filled level for every 20 anions, which in oxides usually puts it 0.2 to 0.7 eV under the highest, and with nitrogen can put it further. Its conduction edge passes over up to as many empty levels that are spread over fewer than ten atoms.", "run_times": ["r²SCAN and HSE06 on the channel in our DFT code, 2 runs (3 to 12 atoms): 24 to 45 s each on 16 vCPUs (AMD EPYC, Intel Xeon).", "melt, quench and vibrations of the glass with PET-MAD, 6 runs (105 atoms): 1,273 to 3,228 s each on 4 vCPUs (AMD EPYC, Intel Xeon).", "r²SCAN relaxation of the glass in our DFT code, 6 runs (105 atoms): 143 to 1,404 s each on 16 vCPUs (AMD EPYC, Intel Xeon).", "levels of the glass in our DFT code, once with HSE06 and twice with dielectric-dependent PBE0, 6 runs (105 atoms): 282 to 732 s each on 16 vCPUs (AMD EPYC).", "melt and quench of the film with PET-MAD, 16 runs (135 atoms): 877 to 2,241 s each on 4 vCPUs (AMD EPYC, Intel Xeon).", "relaxation of the sheet on the film with PET-MAD and D3, 16 runs (171 atoms): 391 to 597 s each on 4 vCPUs (AMD EPYC, Intel Xeon).", "r²SCAN+rVV10 relaxation of the stack in our DFT code, 16 runs (171 atoms): 78 to 307 s each on 16 vCPUs (AMD EPYC, Intel Xeon)."]}